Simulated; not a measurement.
{"formula": "LaY2ScSe6", "space_group": "R3", "property": "Bader charges", "method": {"name": "r²SCAN+rVV10, with Bader's analysis of the density", "program": "our DFT code", "known_error": "In our tests on over 100 crystals, our DFT code's and VASP's mean charges of an element differed by 0.01 e in the median, and by about 0.3 e at most, in perchlorates, where our DFT code's match a calculation with all the electrons."}, "notes": ["A Bader charge is not an oxidation state: in a salt it's usually smaller, and in an alloy it also counts how the atoms share the space.", "Our own script averages the atoms' charges, and gives any maximum of the density on a bond between two like atoms of a non-metal or metalloid to those atoms.", "The remaining notes are on the crystal's structure and ground state.", "The gap in r²SCAN+rVV10 is typically 20 to 30% too narrow, by our tests."], "values": {"mean_charges_e": {"La": 1.88, "Y": 1.98, "Sc": 1.84, "Se": -1.28}, "mean_basin_volumes_Å3": {"La": 22.5, "Y": 15.4, "Sc": 11.2, "Se": 36.7}}, "structure": {"cell": {"a": 7.167, "c": 19.195}, "sites": [["La", "3a", 0, 0, 0], ["Y", "3a", 0, 0, 0.2009], ["Y", "3a", 0, 0, 0.7089], ["Sc", "3a", 0, 0, 0.5116], ["Se", "9b", 0.0081, 0.3584, 0.7744], ["Se", "9b", 0.055, 0.6898, 0.2715]], "relaxed_in": "r²SCAN+rVV10", "starting_structure": "a calculated one from the Alexandria database"}, "ground_state": {"method": "r²SCAN+rVV10", "program": "our DFT code", "energy_above_hull_meV_per_atom": 90, "magnetic_order": "none"}, "run_times": {"this_property": ["Our DFT code, r²SCAN+rVV10 single point with Bader charges (10 atoms, 162 k-points): 39 s on 4 vCPUs (AMD EPYC)."]}}